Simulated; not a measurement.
{"formula": "BiCuOSe", "space_group": "P4/nmm", "property": "point defect", "of": {"defect": "Pb on Bi's site"}, "method": {"name": "HSE06 supercell at one k-point, with the atoms held where r²SCAN left them after a search in PBEsol, and corrected for its size", "program": "VASP 6.6.1, with our DFT code for the band gap and the permittivities, and pydefect 0.10.1 for the correction"}, "notes": ["Charges from +1 to −1 were calculated, in a supercell of 64 atoms whose images lie 11.1 Å apart. There, at one mean-value k-point, away from Γ, VASP relaxed seven defect structures with PBEsol, and then, with r²SCAN, the best at each charge that the defect held. A relaxation stops, often at its first step in the second functional, once it is predicted to gain under 4 meV more in the first or 8 meV in the second, and that gain is counted. One that runs out of steps may have up to 50 meV left. The size correction (after Kumagai and Oba) uses a static permittivity of 40 to 136 by axis.", "Spin–orbit coupling is left out, and could move a level in the 6p shell of Pb by half an eV or more, though hardly one in its 6s shell.", "Only the nearest neighbours are listed, so longer bonds may be left out.", "A shallow level's depth isn't the hybrid's own, since the model takes its mass and permittivity from the study in r²SCAN.", "The remaining notes are on the crystal's structure and ground state.", "The ground state's two gaps alone don't show whether spin–orbit coupling has inverted the bands.", "r²SCAN puts Cu's and Ag's filled d levels too high, so such a compound's gap is typically 0.6 to 1.1 eV too narrow, and can close.", "With spin–orbit coupling a gap in r²SCAN is usually too narrow, unless the bands are inverted, so it needn't be nearer the real one than the gap without."], "caution": "Some of these results are doubtful; see the notes after them.", "structure": {"origin_choice": 2, "cell": {"a": 3.916, "c": 9.035}, "sites": [["Bi", "2c", 0.25, 0.25, 0.3612], ["Cu", "2a", 0.75, 0.25, 0], ["O", "2b", 0.75, 0.25, 0.5], ["Se", "2c", 0.25, 0.25, 0.8276]], "relaxed_in": "r²SCAN", "starting_structure": "a calculated one from the Materials Project"}, "values": {"host_band_gap_eV": 1.13, "stable_charges": [0, -1], "transition_levels": [{"charges": "0/-1", "above_valence_band_eV": 0.0, "below_conduction_band_eV": 1.13, "kind": "shallow acceptor"}]}, "ground_state": {"method": "r²SCAN", "program": "our DFT code", "energy_above_hull_meV_per_atom": 0, "magnetic_order": "none"}, "notes_on_the_results": {"notes": ["VASP then ran HSE06 on two of the defect's structures and on the perfect cell, with the atoms held. Those are the states that were stable in r²SCAN or might become so, and the hybrid hasn't tested any other charge. The valence-band top is the perfect cell's highest level, moved by r²SCAN's step from its k-point to the true top, and the gap of 1.1 eV is HSE06's by our DFT code. These values leave out spin–orbit coupling, which narrows the ground state's gap by 0.35 eV.", "As the Fermi level rises through the gap, the defect's charge goes from 0 to −1. (0/−1) is shallow: no deeper state of its hole was found, and a hydrogen-like model with a calculated band mass of 0.61 free-electron masses binds it by under 0.01 eV. No positive state was found to be stable in the gap.", "Counting from the valence-band top, the study from r²SCAN's energies, in the same gap, has (0/−1) shallow, under 0.01 eV from the valence-band top by a hydrogen-like model.", "At a charge of −1, it has 4 O at 2.50 Å and 4 Se at 3.23 Å, where Bi had 4 O at 2.33 Å and 4 Se at 3.25 Å.", "In HSE06 some of the charge is in a band at a charge of 0, so that state is left out.", "These further numbers aren't settled. A state at a charge of 0 isn't counted, since some of the charge is in a band. If it is counted, then by HSE06's own states, at 0 and −1, (0/−1) lies 0.06 eV above the valence-band top. The energy of so spread a hole depends on the cell. At its one k-point, the perfect crystal's highest filled level lies 0.11 eV below the valence-band top, and the hole gains up to 0.12 eV by exchange with itself."], "on_the_method": {"known_error": "Only two deep acceptors' levels were checked, which were 0.06 and 0.13 eV deeper than measured."}}, "run_times": {"this_property": ["Our DFT code, r²SCAN single point (8 atoms, 64 k-points): 7 s on 4 vCPUs (Intel Xeon).", "Our DFT code, r²SCAN single point (8 atoms, 256 k-points): 6 s on 4 vCPUs (Intel Xeon).", "Our DFT code, HSE06 single point with band energies (8 atoms, 147 k-points, bands at 6 k-points): 1.7 min on 16 vCPUs (Intel Xeon).", "Our DFT code, r²SCAN single point with band energies (8 atoms, 128 k-points, bands at 4 k-points): 8 s on 4 vCPUs (Intel Xeon).", "Our DFT code, r²SCAN DFPT Γ-point phonons, permittivity and Born charges with their ground state (8 atoms, 256 k-points, 1,014-point k-mesh for the density and further k-points of its own for the field's response): 2.1 min on 4 vCPUs (AMD EPYC 9R45).", "Our DFT code, r²SCAN DFPT Γ-point phonons with their ground state (8 atoms, 1,152 k-points): 6 s on one H100 GPU.", "pydefect, finite-size charge corrections, 7 runs: 2 to 4 s each on 4 vCPUs (AMD EPYC), summing to 19 s.", "Its runs, timed or not, include those on the perfect crystal, and the semilocal search for the defect's structures."]}}